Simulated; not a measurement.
{"formula": "BaTiGe2O7", "space_group": "C2", "property": "Seebeck coefficient against doping and temperature", "of": {"carriers": "electrons"}, "method": {"name": "Boltzmann equation at a constant relaxation time, on r²SCAN's bands with spin–orbit coupling", "program": "The DFT code and BoltzTraP2 26.3.1", "known_error": "In our only tests with gaps over 1 eV in r²SCAN, on three oxides and TiCoSb, whose gaps reach 2.2 eV, it fell short of all 14 measured coefficients, typically by a third."}, "notes": ["BoltzTraP2 interpolated the bands from 182 k-points that symmetry leaves distinct, and misses further points near the edges by about 1 meV.", "Each mass is that of one parabolic band with as many electrons and the same conductivity or Seebeck coefficient.", "The values without an axis are for grains of all orientations side by side. In so low a symmetry the axes are the conductivity's principal ones, which are found anew at each doping and temperature.", "While one sign of carrier conducts, the coefficient depends on how the relaxation time changes with energy, and not on its length. The second set of values has scattering in proportion to the density of states, which in doped crystals missed measurements by more, nearly always falling short, and sometimes had the wrong sign.", "Doping only moves the Fermi level in the static crystal's bands, which is crude at 10²¹ per cm³. Phonon drag and polarons are left out, and whether the crystal can be so doped or so heated isn't calculated.", "The remaining notes are on the crystal's structure and ground state.", "In a wide-gap oxide of Ti, V, Nb, Ta, Mo or W, the gap in r²SCAN is typically 0 to 15% below the measured edge of absorption, by our tests."], "caution": "Some of these results are doubtful; see the notes after them.", "values": {"net_doping_per_cm3": [1e+18, 1e+19, 1e+20, 1e+21], "seebeck_coefficient_microvolt_per_K": {"300 K": [-776, -578, -379, -180], "600 K": [-803, -605, -406, -203], "900 K": [-814, -615, -416, -213]}, "seebeck_coefficient_with_scattering_by_density_of_states_microvolt_per_K": {"300 K": [-726, -528, -330, -139], "600 K": [-781, -583, -384, -183], "900 K": [-800, -602, -403, -201]}, "seebeck_coefficient_by_axis_microvolt_per_K": {"best conducting": {"300 K": [-784, -586, -388, -188], "600 K": [-808, -609, -410, -207], "900 K": [-815, -617, -418, -214]}, "second": {"300 K": [-758, -560, -362, -161], "600 K": [-791, -593, -394, -191], "900 K": [-808, -610, -411, -208]}, "third": {"300 K": [-752, -554, -355, -155], "600 K": [-789, -590, -392, -189], "900 K": [-811, -613, -414, -212]}}, "conductivity_over_relaxation_time_1e18_per_ohm_m_s": {"300 K": [0.0034, 0.034, 0.33, 3.0], "600 K": [0.0018, 0.018, 0.18, 1.6], "900 K": [0.0012, 0.012, 0.12, 1.1]}, "conductivity_over_relaxation_time_by_axis_1e18_per_ohm_m_s": {"best conducting": {"300 K": [0.0072, 0.072, 0.71, 6.5], "600 K": [0.0039, 0.039, 0.39, 3.6], "900 K": [0.0026, 0.026, 0.26, 2.4]}, "second": {"300 K": [0.0021, 0.021, 0.21, 1.8], "600 K": [0.00098, 0.0098, 0.097, 0.86], "900 K": [0.00062, 0.0062, 0.061, 0.56]}, "third": {"300 K": [0.00089, 0.0089, 0.087, 0.73], "600 K": [0.0004, 0.004, 0.039, 0.35], "900 K": [0.00025, 0.0025, 0.025, 0.23]}}, "fermi_level_above_the_conduction_band_bottom_eV": {"300 K": [-0.18, -0.12, -0.06, 0.0], "600 K": [-0.42, -0.3, -0.18, -0.06], "900 K": [-0.66, -0.48, -0.3, -0.12]}, "conductivity_mass_in_electron_masses": {"300 K": [8.3, 8.3, 8.4, 9.4], "600 K": [16, 16, 16, 18], "900 K": [24, 24, 24, 26]}, "seebeck_mass_in_electron_masses": {"300 K": [8.9, 8.9, 8.9, 8.1], "600 K": [5.5, 5.5, 5.5, 4.9], "900 K": [4.0, 4.0, 3.9, 3.6]}, "highest_power_factor_over_relaxation_time_1e10_W_per_m_K2_s": {"300 K": 9.8, "600 K": 6.6, "900 K": 4.9}, "doping_at_that_power_factor_per_cm3": {"300 K": 9e+20, "600 K": 1e+21, "900 K": 1e+21}, "seebeck_coefficient_at_that_power_factor_microvolt_per_K": {"300 K": -194, "600 K": -203, "900 K": -213}, "gap_of_these_bands_eV": 3.24}, "structure": {"cell": {"a": 7.192, "b": 8.562, "c": 4.822, "beta": 97.46}, "sites": [["Ba", "2a", 0, 0, 0], ["Ti", "2a", 0, 0.5739, 0], ["Ge", "4c", 0.2195, 0.2576, 0.4371], ["O", "2b", 0, 0.1707, 0.5], ["O", "4c", 0.1369, 0.7589, 0.2498], ["O", "4c", 0.1584, 0.4238, 0.228], ["O", "4c", 0.189, 0.614, 0.7707]], "relaxed_in": "r²SCAN", "starting_structure": "a guess, made by putting other elements into a known structure and scaling its cell"}, "ground_state": {"method": "r²SCAN", "program": "dft", "energy_above_hull_meV_per_atom": 111, "magnetic_order": "none"}, "notes_on_the_results": {"notes": ["The electrons are so heavy that they may hop rather than move in bands, which the calculation assumes.", "The bands have a gap of 3.24 eV, against a gap of 3.25 eV without spin–orbit coupling.", "Within 0.3 eV of their bottom, the conduction bands have minima at Γ (one valley), at the zone-boundary point k = (0.5, 0.5, −0.5) (one valley, 0.01 eV higher) and at the zone-boundary point k = (0, 1, 0) (one valley, 0.01 eV higher). Here k is in the reciprocal axes of the conventional cell. Valleys with a barrier of under 15 meV between them count as one.", "The highest power factor is sought among the dopings of 10¹⁷ to 10²¹ per cm³ that give the coefficient the carriers' own sign, and leave the Fermi level within 0.5 eV of the gap. At 600 and 900 K it is still rising at one of those limits."]}, "run_times": {"this_property": ["r²SCAN+SOC single point with band energies, 2 runs (11 atoms, 64 k-points): 25 s (bands at 89 k-points) and 39 s (bands at 129 k-points) on 16 vCPUs (Intel Xeon).", "BoltzTraP2, band interpolation and Boltzmann transport (11 atoms, 22 bands, 182 irreducible k-points): 10 s on 4 vCPUs (Intel Xeon).", "BoltzTraP2, band interpolation and search for valleys (11 atoms, 22 bands, 182 irreducible k-points): 3 s on 4 vCPUs (Intel Xeon).", "Together these used 18 vCPU-minutes."]}}